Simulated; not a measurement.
{"film": "amorphous In–Ga–Zn oxide (In:Ga:Zn = 2:1:2)", "defect": "one added H", "method": "Plane-wave PAW DFT in VASP 6.6.1, with the potentials In_d, Ga_d_GW, Zn, O and H, at 450 eV, in a periodic amorphous cell of about 72 metal atoms, made self-consistent at the one k-point (¼, ¼, ¼). Each run begins with a rough one in PBEsol, which in a charged cell gives a BRMIX warning, as it starts from neutral atoms. Every run is a single point at a structure that r²SCAN relaxed in our DFT code, in a cell that a learned potential had quenched. A defect's structure is a minimum from a search about one site. It needn't be the lowest there, nor its charge the stable one. The cell has one defect for about 100 O, and a uniform background cancels any charge. Its O are matched to the perfect film's by the least movement, which also names any vacant site, and a distance from the defect is from the nearest of that site and its H. r²SCAN and LAK are meta-GGAs, and HSE06 is a screened hybrid. A quadrupole coupling, as NMR sees it, is C_Q = eQV_zz/h, where V_zz is the largest principal value in size of the electric field gradient at the nucleus, with the atoms at rest and no spin. η is that tensor's asymmetry, from 0 to 1, and near 1 the sign of C_Q means little. Q is 2.85783 for ²H, −25.58 for ¹⁷O, 772 for ¹¹⁵In, 107 for ⁷¹Ga and 122 for ⁶⁷Zn, in mb (Pyykkö, Mol. Phys. 116, 1328, 2018), the last good to 8%. The cores are frozen, so their polarisation is left out. The atoms described are any H, any hydroxyl's O, the nearest metal to any H on metal and, where electrons are trapped, the nearby metal or pair of metals whose spheres gain most s electrons in r²SCAN. Beside an H, those must also match the metals that hold the electrons in our DFT code. If that leaves no O or no metal, the most changed one is added, which is that within 4 Å whose 1s level the defect moves most, up or down. In, Ga and Zn count as bonded to O within 2.65, 2.35 and 2.5 Å, and to H within 2.45, 2.2 and 2.25, and H to O within 1.3.", "film's_making": "The film is modelled by 7 cubic, periodic and stoichiometric cells of 161 atoms, with no surface and no hydrogen of their own. A learned potential cooled each from a melt, at 10 K/ps from 1,900 to 700 K, at no pressure. 1 more of this film's cells was dropped for beginning to crystallise. r²SCAN relaxed the cells to zero pressure, though a cube keeps a shear stress of about 1 GPa, and aged them: it put a vacancy (neutral, and +2) or a proton at each O, or a hydride beside each metal atom, relaxed, undid that and relaxed again, and kept any form that was over 0.04 eV lower with no O–O or metal–metal bond. A wider search can still find lower ones. A sputtered or ALD film isn't made so, and its structure may differ.", "known_errors": "Against PySCF's r²SCAN with all electrons in 11 small molecules, the gradients at In, Ga and Zn were on average 10 to 12% too small with the usual potentials, and 2 to 4% with semicore ones, which free the next s and p shells. With either they were about 4% too small at O, and 3% too large at H. In four cells of amorphous InGaZnO₄, semicore potentials raised In's by 10%, Ga's by 9% and Zn's by 4%. No value here is corrected for that. In five defects' cells with the usual potentials, a cutoff of 600 eV or four k-points moved an element's in r²SCAN by under 1% on average. No larger cell was tried, and no second code has repeated a film.", "lab_check": "Against seven measured couplings of Zn, Ga and O in crystalline oxides and hydroxides, r²SCAN's median miss was 20%, which misses our bar of 15%, LAK's 20% and HSE06's 18%. r²SCAN's were 20 to 26% too small at three Ga, 43% at the one Zn, and up to 17% too large at three O. With semicore potentials, which we tried afterwards, its median miss was 18%. We found none at In or H, or in a film.", "series": "Quadrupole couplings: added H atoms in amorphous In–Ga–Zn oxide (In:Ga:Zn = 2:1:2)", "cell": {"name": "cell 4, site 157", "atoms_with_no_defect": "In28 Ga14 Zn28 O91", "side_Å": 12.72, "film's_density_g/cm³": 6.03}, "charge": "−1", "hydrogen_is": "H on metal", "atoms_within_4_Å_of_the_defect_or_described_below,_by_their_numbers_in_this_cell,_xyz_in_Å": "H 161: 0.00 0.00 0.00; Ga 32: 0.72 -1.53 0.39; Ga 29: -1.65 -0.09 0.59; O 149: -0.99 -1.80 1.14; O 145: 1.83 1.39 0.70; O 82: 1.79 -1.20 -1.15; O 157: -2.40 0.19 -1.03; O 87: -1.46 1.35 1.76; In 10: 2.06 0.99 -1.35; O 134: 0.00 0.71 -2.56; Zn 50: 0.34 -1.17 -2.72; O 109: 1.58 -1.49 2.12; Ga 35: -1.76 1.38 -2.38; In 26: 2.70 0.38 2.31; O 102: -1.82 2.89 -1.12; Zn 61: -0.29 -1.85 3.12; O 147: 1.13 -3.45 0.30; Ga 41: -2.10 2.90 0.96; In 18: 1.18 2.98 1.88; O 124: -3.30 -0.67 1.60; O 75: 1.69 3.10 -1.66; O 81: -0.39 3.87 0.81", "about_this_form": ["This form came from a search for H on metal, which usually isn't the lowest at this charge: in r²SCAN a hydroxyl beside a metal–metal bond is often lower."], "nuclei": [{"nucleus": "²H of atom 161", "is": "an H on metal", "neighbours_(and_how_many_O_each_metal_has)": "Ga at 1.74 Å (4 O), Ga at 1.76 Å (4 O); nearest O at 2.35 and 2.40 Å", "C_Q_MHz": {"r²SCAN": -0.045, "LAK": -0.046, "HSE06": -0.046}, "η": {"r²SCAN": 0.84, "LAK": 0.85, "HSE06": 0.87}}, {"nucleus": "¹⁷O of atom 145", "is": "the most changed O within 4 Å", "neighbours_(and_how_many_O_each_metal_has)": "In at 2.09 Å (6 O), In at 2.09 Å (4 O), In at 2.10 Å (6 O)", "from_the_defect_Å": 2.4, "in_the_perfect_film": "In at 2.14 Å (5 O), In at 2.15 Å (6 O), In at 2.18 Å (6 O), Ga at 2.28 Å (5 O)", "moved_from_there_Å": 0.68, "in_the_perfect_film_in_r²SCAN": {"C_Q_MHz": 3.03, "η": 0.32}, "C_Q_MHz": {"r²SCAN": 5.51, "LAK": 5.15, "HSE06": 5.81}, "η": {"r²SCAN": 0.55, "LAK": 0.55, "HSE06": 0.55}}, {"nucleus": "⁷¹Ga of atom 32", "is": "the nearest metal to an H on metal", "neighbours": "O at 1.89, 1.90, 1.93 and 1.96 Å; H at 1.74 Å; nearest metal Zn at 2.78 Å", "from_the_defect_Å": 1.74, "in_the_perfect_film": "O at 1.84, 1.85, 1.90, 2.00 and 2.28 Å; nearest metal Zn at 2.76 Å", "moved_from_there_Å": 0.3, "in_the_perfect_film_in_r²SCAN": {"C_Q_MHz": -22.0, "η": 0.83}, "C_Q_MHz": {"r²SCAN": 20.5, "LAK": 20.7, "HSE06": 21.3}, "η": {"r²SCAN": 0.57, "LAK": 0.55, "HSE06": 0.58}}], "other_atoms_within_4_Å": {"columns": "the atom (and its neighbours), its distance from the defect in Å, C_Q in MHz in the perfect film in r²SCAN, the same here in r²SCAN, LAK and HSE06, and η here in r²SCAN", "rows": ["Ga 29 (4 O and 1 H, was 4 O) 1.76 -15.6 -12.9 -13.1 -13.5 0.99", "O 149 (Ga2Zn2) 2.35 3.09 -1.52 -1.36 -1.63 0.21", "O 82 (InGaZn2) 2.44 2.71 -2.43 -2.30 -2.59 0.67", "O 157 (InGa2) 2.62 4.41 4.38 4.01 4.66 0.53", "O 87 (Ga2Zn, was InGa2) 2.65 3.07 3.97 3.74 4.12 0.39", "In 10 (6 O) 2.66 155 171 170 179 0.18", "O 134 (In2GaZn) 2.66 -2.76 -2.53 -2.40 -2.59 0.27", "Zn 50 (4 O) 2.98 -27.1 -29.9 -30.3 -31.5 0.10", "O 109 (In2GaZn) 3.03 0.88 1.74 1.64 1.88 0.53", "Ga 35 (5 O) 3.26 -8.0 9.1 9.1 9.3 0.62", "In 26 (6 O) 3.57 147 172 171 180 0.88", "O 102 (In2Ga2) 3.59 2.41 2.00 1.94 2.01 0.97", "Zn 61 (5 O) 3.64 20.1 -15.5 -15.8 -16.4 0.27", "O 147 (InGaZn2) 3.64 2.19 2.42 2.32 2.50 0.82", "Ga 41 (5 O) 3.71 -20.2 -16.9 -17.1 -17.6 0.48", "In 18 (4 O, was 5 O) 3.72 -210 -189 -187 -201 0.37", "O 124 (Ga2Zn2, was Ga2Zn) 3.73 -4.41 -3.49 -3.36 -3.63 0.52", "O 75 (In2Zn) 3.90 -5.37 -4.70 -4.37 -5.02 0.79", "O 81 (In2GaZn) 3.97 1.30 -2.12 -2.03 -2.23 0.45"]}, "run_times": ["r²SCAN ground state, with core levels and field gradients, in VASP, 2 runs (161 to 162 atoms): 619 to 863 s each on 16 vCPUs (AMD EPYC, Intel Xeon).", "LAK ground state, with core levels and field gradients, in VASP (162 atoms): 804 s on 16 vCPUs (Intel Xeon).", "HSE06 ground state, with core levels and field gradients, in VASP (162 atoms): 3,433 s on 16 vCPUs (Intel Xeon)."]}